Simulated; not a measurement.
{"formula": "Na5H29I2O24", "space_group": "P-1", "property": "surface energy and band edges", "of": {"face": "(1 0 -1)", "termination": "half a plane of H, with H at 0.69 Å, O (out of HO2) at 0.77 Å, O at 1.07 Å, H at 1.15 Å, H at 1.47 Å, HO (out of HO2) at 1.62 Å, HO3 at 2.31 Å, half a plane of H at 2.50 Å and Na2H at 2.71 Å beneath it as cut"}, "method": {"name": "r²SCAN+rVV10 on a slab", "program": "dft"}, "notes": ["The cut isn't flat, but goes round some atoms.", "The slab is bare and stoichiometric. A learned potential (PET-OMat) chose its cut and starting positions, from which r²SCAN+rVV10 relaxed it, with its middle held.", "The values leave out spin–orbit coupling.", "The remaining notes are on the crystal's structure and ground state.", "The gap in r²SCAN+rVV10 is typically 20 to 30% too narrow, by our tests."], "caution": "Some of these results are doubtful; see the notes after them.", "values": {"surface_energy_J_per_m2": null, "ionisation_energy_eV": null, "electron_affinity_eV": null}, "structure": {"cell": {"a": 8.915, "b": 8.98, "c": 8.599, "alpha": 122.31, "beta": 97.62, "gamma": 95.81}, "sites": [["Na", "1a", 0, 0, 0], ["Na", "2i", 0.1064, 0.6096, 0.8489], ["Na", "2i", 0.3761, 0.3617, 0.6279], ["H", "1c", 0, 0.5, 0], ["H", "2i", -0.0781, 0.6844, 0.6276], ["H", "2i", 0.0433, 0.8227, 0.2141], ["H", "2i", 0.1634, 0.1737, 0.6748], ["H", "2i", 0.0769, 0.8027, 0.646], ["H", "2i", 0.1595, 0.3569, 0.8569], ["H", "2i", 0.1792, 0.5763, 0.1767], ["H", "2i", 0.2038, 0.933, 0.2544], ["H", "2i", 0.2775, 0.3231, 0.2654], ["H", "2i", 0.2533, 0.0944, 0.9203], ["H", "2i", 0.3017, 0.5278, 0.4208], ["H", "2i", 0.3457, 0.0791, 0.0766], ["H", "2i", 0.3966, 0.7431, 0.8099], ["H", "2i", 0.4295, 0.7112, 0.9696], ["H", "2i", 0.4366, 0.7469, 0.2437], ["I", "2i", 0.4056, 0.9532, 0.616], ["O", "2i", 0.0278, 0.7447, 0.7003], ["O", "2i", 0.1445, 0.2941, 0.7169], ["O", "2i", 0.1142, 0.4708, 0.0634], ["O", "2i", 0.107, 0.8687, 0.1598], ["O", "2i", 0.2128, 0.981, 0.6527], ["O", "2i", 0.256, 0.1208, 0.0464], ["O", "2i", 0.2811, 0.4086, 0.4001], ["O", "2i", 0.3813, 0.0329, 0.437], ["O", "2i", 0.3578, 0.7199, 0.4112], ["O", "2i", 0.3667, 0.6562, 0.8423], ["O", "2i", 0.4799, 0.2178, 0.8027], ["O", "2i", 0.476, 0.914, 0.7935]], "relaxed_in": "r²SCAN+rVV10", "starting_structure": "a calculated one from the Materials Project", "slab": {"atoms": 180, "thickness_A": 18.6, "surface_cell": {"a": 8.98, "b": 10.72, "gamma": 71.1}}}, "ground_state": {"method": "r²SCAN+rVV10", "program": "dft", "energy_above_hull_meV_per_atom": 26, "magnetic_order": "none"}, "notes_on_the_results": {"notes": ["More than 3.5 Å below the face, neighbouring atoms move 1.1 Å against each other as the slab relaxes, so it may no longer be a piece of this crystal. So its figures are unreliable, and none is given as a value.", "The cut breaks 4.4 Na–O (2.30 to 2.51 Å) bonds per nm², besides 2.2 H–O (1.71 Å) contacts and 8.8 H···O (1.64 to 2.20 Å) hydrogen bonds, for the two new faces together.", "The remaining notes are on the crystal's structure and ground state.", "The crystal's relaxation moved far from the starting structure."], "on_the_method": {"known_error": "None applies, since it gives no value."}}, "run_times": {"this_property": ["The learned potential PET-OMat, first guess at the structure, which DFT may not use (60 atoms): 28 s on 4 vCPUs (AMD EPYC).", "The learned potential PET-OMat, screening and relaxations of candidate slabs, 5 runs: from 5.3 min (at most 128 atoms, 1 face) to 18 min (at most 200 atoms, 5 faces) on 16 vCPUs (AMD EPYC), summing to 51 min.", "r²SCAN+rVV10 relaxation in a fixed cell, 8 runs (4 k-points, cell with vacuum): from 37 s (120 atoms, 11 steps) to 5.2 min (300 atoms, 9 steps) on 16 vCPUs, summing to 20 min.", "r²SCAN+rVV10 single point, 16 runs: from 8 s (60 atoms, 30 k-points) to 11 min (180 atoms, 49 k-points, cell with vacuum) on 16 vCPUs, summing to 29 min.", "r²SCAN+rVV10 single point with band energies, 6 runs: from 13 s (60 atoms, 3×3×3 k-mesh, bands at 1 k-point) to 8.4 min (300 atoms, 6 k-points, bands at 17 k-points, cell with vacuum) on 16 vCPUs (Intel Xeon), summing to 18 min.", "HSE06 single point with band energies (60 atoms, 3×3×3 k-mesh, bands at 1 k-point): 32 s on 32 vCPUs (AMD EPYC).", "HSE06 single point (180 atoms, 2 k-points, cell with vacuum): 2.6 min on 16 vCPUs (Intel Xeon).", "Together these used 32 vCPU-hours.", "These runs were for 5 cuts of its faces together."]}}